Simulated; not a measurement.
{"formula": "Ag3AuIn2", "space_group": "Cmmm", "property": "relaxed structure and formation energy", "method": {"name": "r²SCAN", "program": "dft", "known_error": "On alloys and other crystals with few anions or none in our tests, it missed measured formation enthalpies by 0.05 eV per atom and volumes by 1.5% on average. Its competing phases and elements may have used any of our builds. Put on one zero, their energies agreed within 0.13 meV per atom in nine of ten, but about one magnetic run in fifty ended in another state."}, "notes": ["A learned potential took the relaxation's first steps, and DFT finished it. No distortion of lower symmetry was looked for, except any that an order of spins or orbitals brings, so the crystal may be unstable against one.", "The values with spin–orbit coupling rest on a further run, with no atom moved. All the others leave it out.", "The hull is built from a list of measured and predicted phases of these elements, in the same method. Most of those were relaxed by a learned potential and then loosely by DFT, which in a few left the potential's cell as it was.", "In our tests the cohesive energies of 22 transition metals missed by 0.4 eV per atom on average, and a compound carries its elements' errors in proportion.", "The states at the Fermi level are averaged over about 0.1 eV.", "A label such as Ag1 counts that element's sites, in the structure's order.", "The formation energy is relative to fcc Ag, fcc Au and tetragonal In.", "Our list of phases has no other structure of this formula, so none was compared."], "structure": {"cell": {"a": 4.166, "b": 12.746, "c": 4.292}, "sites": [["Ag", "2a", 0, 0, 0], ["Ag", "4i", 0, 0.3327, 0], ["Au", "2c", 0.5, 0, 0.5], ["In", "4j", 0, 0.1582, 0.5]], "relaxed_in": "r²SCAN", "before_relaxation": {"source": "a calculated one from the Alexandria database", "space_group": "Cmmm", "cell": {"a": 4.178, "b": 12.889, "c": 4.377}, "sites": [["Ag", "2a", 0, 0, 0], ["Ag", "4i", 0, 0.3327, 0], ["Au", "2c", 0.5, 0, 0.5], ["In", "4j", 0, 0.1585, 0.5]]}}, "values": {"formation_energy_eV_per_atom": -0.074, "energy_above_hull_meV_per_atom": 82, "cohesive_energy_eV_per_atom": 2.88, "band_gap_eV": 0.0, "states_at_fermi_level_per_eV_per_atom": 0.3, "unenhanced_sommerfeld_coefficient_mJ_per_K2_per_mol_of_atoms": 0.7, "density_g_per_cm3": 10.93, "volume_Å3_per_atom": 18.99, "magnetic_order": "none", "formation_energy_with_spin_orbit_eV_per_atom": -0.075, "band_gap_with_spin_orbit_eV": 0.0, "states_at_fermi_level_with_spin_orbit_per_eV_per_atom": 0.3, "dimensions_of_bonding": 3, "is_polar": false, "nearest_neighbours_Å": {"Au–In": 2.9, "Ag–In": 2.94, "Ag–Ag": 2.96}, "neighbours": {"Ag1": "4 In at 2.94 Å, 4 Ag at 2.98 Å and 4 Au at 2.99 Å [cuboctahedron]", "Ag2": "4 Ag (2 at 2.96 and 2 at 2.98 Å), 6 In (4 at 2.99 and 2 at 3.09 Å) and 2 Au at 3.03 Å [cuboctahedron]", "Au": "4 In at 2.90 Å and 8 Ag (4 at 2.99 and 4 at 3.03 Å) [cuboctahedron]", "In": "2 Au at 2.90 Å, 8 Ag (2 at 2.94, 4 at 2.99 and 2 at 3.09 Å) and 2 In at 3.13 Å [cuboctahedron]"}, "lowest_mixture_of_other_formulas": [{"formula": "AuIn2", "space_group": "Fm-3m", "share_of_atoms": 0.5, "formation_energy_eV_per_atom": -0.312, "structure_is_from": "the Materials Project"}, {"formula": "Ag", "share_of_atoms": 0.5}], "energy_above_that_mixture_meV_per_atom": 82}, "notes_on_the_results": {"notes": ["No lower state came from starting with parallel spins."]}, "run_times": {"relaxation_and_ground_state": ["The learned potential PET-MAD, first guess at the structure, which DFT may not use (6 atoms): 12 s on 4 vCPUs (AMD EPYC).", "r²SCAN single point, 5 runs (6 atoms): from 8 s (72 k-points, spin-polarised) to 22 s (768 k-points) on 4 vCPUs (AMD EPYC), summing to 70 s.", "r²SCAN relaxation (6 atoms, 324 k-points, 5 steps): 18 s on 4 vCPUs (AMD EPYC).", "r²SCAN relaxation (6 atoms, 768 k-points, 5 steps): 12 s on 16 vCPUs (AMD EPYC).", "r²SCAN single point with band energies (6 atoms, 400 k-points, bands at 318 k-points): 9 s on 16 vCPUs (AMD EPYC).", "r²SCAN single point with density of states (6 atoms, 300 k-points, 2,400-point k-mesh for the density of states): 8 s on 16 vCPUs (AMD EPYC).", "r²SCAN+SOC single point with density of states (6 atoms, 300 k-points, 2,400-point k-mesh for the density of states): 29 s on 16 vCPUs (AMD EPYC).", "Together these used 22 vCPU-minutes."]}}